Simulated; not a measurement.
{"formula": "RbFeCrTe3", "space_group": "P2_1/m", "property": "plasma frequency and Fermi velocity", "method": {"name": "r²SCAN+rVV10", "program": "The DFT code and BoltzTraP2 26.3.1", "known_error": "In our tests on 28 metals, its plasma frequencies missed the measured ones by 13% in the median and were mostly too high, most of all in the magnets Fe and FeSn, at 1.7 and 2.6 times the measured."}, "notes": ["BoltzTraP2 interpolated the bands from 437 irreducible k-points. The sums over the Fermi surface are at 300 K, without spin–orbit coupling. The plasma frequency is Drude's, unscreened. All electrons are taken to have one mean free path λ, which isn't calculated. Correlations that make electrons heavier are left out.", "These are the figures of the magnetic order that is given, and can change much with that order.", "The remaining notes are on the crystal's structure and ground state.", "r²SCAN+rVV10 can give a metal moments that are too large, or that the real one lacks, and can choose the wrong order.", "r²SCAN puts the magnetic metals Cr, Fe and Co too low in energy beside many of their compounds, so this crystal's energy above the hull may be too high."], "caution": "Some of these results are doubtful; see the notes after them.", "values": {"plasma_frequency_eV": 1.05, "rms_fermi_velocity_1e5_m_per_s": 2.47, "resistivity_times_mean_free_path_1e-16_ohm_m2": 123, "lowest_plasma_frequency_eV": 0.34, "highest_plasma_frequency_eV": 1.29, "resistivity_times_mean_free_path_along_best_axis_1e-16_ohm_m2": 83.3, "resistivity_times_mean_free_path_along_worst_axis_1e-16_ohm_m2": 808, "spin_polarisation_of_current_percent": 34}, "structure": {"cell": {"a": 9.416, "b": 4.05, "c": 10.265, "beta": 113.72}, "sites": [["Rb", "2e", 0.2226, 0.25, 0.2461], ["Fe", "2e", 0.07, 0.25, 0.5836], ["Cr", "2e", 0.6743, 0.25, 0.153], ["Te", "2e", 0.127, 0.25, 0.8544], ["Te", "2e", 0.5287, 0.25, 0.8633], ["Te", "2e", 0.7613, 0.25, 0.4486]], "relaxed_in": "r²SCAN+rVV10", "starting_structure": "a calculated one from the Open Quantum Materials Database"}, "ground_state": {"method": "r²SCAN+rVV10", "program": "dft", "energy_above_hull_meV_per_atom": 11, "magnetic_order": "ferrimagnetic", "kind_of_order_is_decided_in_this_method": false}, "notes_on_the_results": {"notes": ["The plasma frequency is 1.29 eV along b, 1.23 at 3° from [101] and 0.34 at 8° from [10−1], with a root mean square of 1.05.", "The resistivity times λ is 83.3 × 10⁻¹⁶ Ω m² at 3° from [101], 90.4 along b and 808 at 8° from [10−1], with a harmonic mean of 123.", "The mean plasma frequency is 0.86 eV for the majority spin and 0.60 eV for the minority spin, which add in squares. In these sums the two spins have 0.09 and 0.12 states per eV and atom, with root-mean-square velocities of 3.12 and 1.87 × 10⁵ m/s. With one relaxation time, the current's spin polarisation is 34%, in favour of the majority spin.", "In this method it has few carriers, whose number rests on a slight overlap of the bands, so these figures are only rough.", "The remaining notes are on the crystal's structure and ground state.", "The magnetic order is undecided, since the lowest states are too close to rank with confidence."]}, "run_times": {"this_property": ["r²SCAN+rVV10 single point with band energies, 5 runs (12 atoms, 240 k-points, spin-polarised): from 33 s (bands at 72 k-points) to 2.3 min (bands at 437 k-points) on 16 vCPUs (Intel Xeon), summing to 6.9 min.", "BoltzTraP2, band interpolation and Boltzmann transport, 3 runs (12 atoms): from 2 s (8 bands, 437 irreducible k-points) to 4 s (7 bands, 165 irreducible k-points) on 4 vCPUs (AMD EPYC), summing to 9 s.", "Together these used 1.8 vCPU-hours."]}}